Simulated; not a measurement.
{"formula": "Y3Ga2", "space_group": "I4/mcm", "property": "Bader charges", "method": {"name": "r²SCAN, with Bader's analysis of the density", "program": "our DFT code", "known_error": "In our tests on over 100 crystals, our DFT code's and VASP's mean charges of an element differed by 0.01 e in the median, and by about 0.3 e at most, in perchlorates, where our DFT code's match a calculation with all the electrons."}, "notes": ["Sites are numbered by element in the order of the structure's list, and are given only where an element's atoms differ by 0.05 e or more.", "A Bader charge is not an oxidation state: in a salt it's usually smaller, and in an alloy it also counts how the atoms share the space.", "Our own script averages the atoms' charges, and gives any maximum of the density on a bond between two like atoms of a non-metal or metalloid to those atoms.", "Electrons between the atoms, as in an electride, count as an atom's unless the density has a maximum there.", "The remaining notes are on the crystal's structure and ground state.", "r²SCAN can give a metal moments that are too large, or that the real one lacks, and can choose the wrong order."], "caution": "The crystal's structure or ground state is in some doubt; see the notes after the results.", "values": {"mean_charges_e": {"Y": 1.45, "Ga": -2.18}, "charges_of_unlike_sites_e": {"Y1": 1.35, "Y2": 1.41, "Y3": 1.49, "Ga1": -2.13, "Ga2": -2.27, "Ga3": -2.49, "Ga4": -2.02}, "mean_basin_volumes_Å3": {"Y": 18.6, "Ga": 35.2}}, "structure": {"cell": {"a": 11.67, "c": 14.821}, "sites": [["Y", "8g", 0, 0.5, 0.1465], ["Y", "8h", 0.1681, 0.6681, 0], ["Y", "32m", 0.068, 0.2023, 0.136], ["Ga", "4a", 0, 0, 0.25], ["Ga", "4c", 0, 0, 0], ["Ga", "8h", 0.3823, 0.8823, 0], ["Ga", "16l", 0.1783, 0.6783, 0.2006]], "relaxed_in": "r²SCAN", "starting_structure": "a calculated one from the Materials Project"}, "ground_state": {"method": "r²SCAN", "program": "our DFT code", "energy_above_hull_meV_per_atom": 0, "magnetic_order": "ferromagnetic", "kind_of_order_is_decided_in_this_method": false}, "notes_on_the_results": {"notes": ["The remaining notes are on the crystal's structure and ground state.", "Learned potentials relaxed some other structures of this formula and put them higher, and DFT didn't calculate them, so one may still be lower.", "The magnetic order is undecided, since a rougher run with opposed spins, which are slight within the atomic spheres, ended near or below parallel spins and wasn't followed up."]}, "run_times": {"this_property": ["Our DFT code, r²SCAN single point with Bader charges, 2 runs (40 atoms, 5×5×5 k-mesh, spin-polarised): 3.2 to 4.2 min each on 16 vCPUs (AMD EPYC)."]}}